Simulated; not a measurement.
{"formula": "MgGeP2", "space_group": "I-42d", "property": "refractive index and optical absorption", "method": {"name": "r²SCAN by independent particles, moved to HSE06's gap, without excitons, local fields, phonons or spin–orbit coupling", "program": "dft", "known_error": "In our tests on 54 crystals with direct gaps over 1.2 eV, it missed the refractive index measured below the gap by 3% on average, while Abbe numbers were about a quarter too high, and absorption near the edge was often only half the measured."}, "notes": ["The onsets share the error of HSE06's gap. In our tests on 150 semiconductors to which it gave 1 to 4 eV, HSE06 missed the measured gap by 0.3 eV on average, and was up to about 1 eV too narrow in ionic ones.", "The remaining notes are on the crystal's structure and ground state.", "The gap in r²SCAN is typically 20 to 30% too narrow, by our tests."], "structure": {"cell": {"a": 5.766, "c": 10.611}, "sites": [["Mg", "4a", 0, 0, 0], ["Ge", "4b", 0, 0, 0.5], ["P", "8d", 0.2805, 0.25, 0.125]], "relaxed_in": "r²SCAN", "starting_structure": "a calculated one from the Materials Project"}, "values": {"refractive_index_at_long_wavelengths": 2.87, "electronic_permittivity": 8.26, "refractive_index_at_589_nm": 3.22, "refractive_index_at_589_nm_by_polarisation": {"across c": 3.18, "along c": 3.28}, "birefringence_at_long_wavelengths": 0.047, "birefringence_at_589_nm": 0.093, "abbe_number": null, "onset_of_direct_absorption_at_1_per_μm_eV": 2.76, "onset_above_band_gap_eV": 0.66, "onset_of_direct_absorption_at_10_per_μm_eV": 2.92, "direct_absorption_at_589_nm_per_μm": 0, "efficiency_of_an_ideal_solar_cell_0.5_μm_thick_by_direct_absorption_percent": 6.1}, "ground_state": {"method": "r²SCAN", "program": "dft", "energy_above_hull_meV_per_atom": 4, "magnetic_order": "none"}, "notes_on_the_results": {"notes": ["Every transition is moved up by 0.37 eV, which makes the least direct gap 2.10 eV, as in HSE06. That is also its band gap.", "The transition across r²SCAN's least direct gap, at Γ, is forbidden or nearly so: its Kane energy 2|p|²/m is under 0.01 eV. The first transition at that point whose mean Kane energy is 1 eV or more lies 0.55 eV higher.", "Direct absorption that is under 1 per μm, but can still matter in a thick piece, begins at the least direct gap of 2.10 eV.", "Some polarisation reaches 1 per μm at 2.68 eV, and at 2.85 eV all of them do, a spread of 0.17 eV. By axis, it is first reached at 2.85 eV across c and 2.68 eV along c.", "Up to 9 eV, the mean ε₂, smoothed, has peaks of 9.7 at 3.3 eV and 15 at 5.0 eV.", "The mean index rises by 0.3853 from 656 to 486 nm, for an Abbe number of 5.8, which doesn't count, since the crystal absorbs at or near those wavelengths.", "Sunlight (AM1.5G) offers 12.4 mA/cm² above the band gap of 2.10 eV, of which a film 500 nm thick on a mirror, with no reflection at its front, absorbs 3.8. With only the radiative loss of a perfect absorber with that gap, a film's efficiency would be 6.1%."]}, "run_times": {"this_property": ["HSE06 single point with band energies (8 atoms, 75 k-points, bands at 3 k-points): 31 s on 16 vCPUs (AMD EPYC).", "r²SCAN single point with independent-particle optics, 2 runs (8 atoms, 5×5×5 k-mesh): 8 s (1 k-point for the optics, 14 empty bands) and 51 s (34 empty bands) on 4 vCPUs (AMD EPYC).", "Together these used 12 vCPU-minutes."]}}